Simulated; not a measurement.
{"material": "amorphous Ta₂O₅", "defect": "Cl in place of O", "method": "These results are calculated by density functional theory, in the hybrid HSE06 unless a key names another functional. The film is modelled by 6 periodic cells, with no surface, which were chosen from 8 for a low energy and a wide gap. First the learned potential PET-MAD-S 1.6 quenched them from the melt at about 70 K/ps, with springs to keep hot anions from pairing. r²SCAN then aged each by keeping whichever of over 100 local disturbances lowered it, and r²SCAN+rVV10 relaxed it to zero stress. Plain r²SCAN then relaxed its atoms once more. Each site is a random O atom of a cell. The film only relaxes about the defect, and isn't melted or annealed with it, so an impurity that was there during growth may be bonded otherwise. Our plane-wave PAW DFT code relaxed each charge at fixed volume and spin, first in r²SCAN (500 eV) from distorted starts and from the neighbouring charges' structures, and then in HSE06 (450 eV) from the best of those, at Γ. Spin–orbit coupling and zero-point motion are left out. Charged cells have Kumagai and Oba's correction, and vertical levels that of Gake et al., both in our own code, with the film's dielectric constants from perturbation theory in r²SCAN, at Γ in one to three of its cells.", "known_error": "In our tests, mostly on vacancies, H and main-group guests in oxides and nitrides, a site's thermodynamic level in HSE06 moved by 0.05 eV in VASP at the same structures (root mean square), by 0.2 in a cell four times as large, and by 0.2 with 60% more starts, which moved a mean of six sites by 0.1. Most hardly moved, and a few by 1 eV or more. Those starts moved HSE06's vertical levels by 0.4 eV, and formation energies in both HSE06 and r²SCAN by 0.2, apart from two sites in Si₃N₄. Where we compared them, HSE06's gaps of such cells lay from about 1.5 eV under measured ones (SiO₂ and AlN) to about 1 over (Nb₂O₅), so whether a level near an edge is in a real film's gap isn't settled.", "check_against_measurements": "In HSE06, eleven vertical levels in amorphous oxides were 0.9 eV from measured absorption, photoemission and detrapping energies (root mean square), which misses our bar of 0.6, though an absorption also has the attraction that these leave out. The error in a change was 1.2 eV, against 2.1 for predicting none. HSE06's thermodynamic levels in two silicate glasses failed against redox potentials in melts: under 80% of pairs were in order, and changes were worse than predicting none. A melt compensates each charge and these cells don't, and the errors follow the defect's charge, by about 1 eV for each unit.", "definitions": "A level is the Fermi level at which two relaxed charges are equal in energy, whatever barrier lies between them. A vertical level keeps the atoms of its first charge, and has no attraction between electron and hole. Each method's edges are its own highest filled and lowest empty levels of the same cell with nothing added. They can be tail states, and they and the film's own traps can lie on the miscoordinated atoms that a fast quench leaves. U is the level at which a charge gains an electron less that at which it loses one. It is given only at sites where every carrier is on or beside the defect, so its mean needn't be the difference of the mean levels. A carrier counts as spread if under about half of it lies in a sphere of 15 atoms' volume. So small a cell can't hold a shallow, hydrogen-like state. A state with no unpaired electron is spin-restricted. Each method has its own state of each charge, which is the lowest that it found, except that one with a spread carrier has to be 0.7 eV lower to count, and one with a carrier trapped elsewhere 0.5 eV. Charges that weren't tried can be lower, as the film itself can trap further carriers. A bond is any contact within 0.45 Å of the covalent radii's sum that no third atom bridges at over 80°. Formation energies have the Fermi level at the method's own valence edge, and exchange atoms with Cl₂ molecules and O₂ molecules. They leave out what the glass itself gained, where undoing the defect shows a gain. An atom's spin or share is that in its Voronoi cell.", "charges_tried": ["+1", "0", "−1"], "site": "3 of 6", "place_angstrom": [2.23, 11.22, 5.72], "bonds_of_the_O_that_was_there_in_r2scan": "Ta at 1.89, Ta at 1.95 Å", "the_host_cells_atoms_by_number_of_bonds_in_r2scan": {"O": {"2": 53, "3": 22}, "Ta": {"5": 11, "6": 16, "7": 3}}, "structure_before_relaxing_made_from_the_r2scan_host": {"lattice_angstrom": [[11.624, -0.407, 0.183], [-0.397, 11.579, -0.076], [0.184, -0.077, 10.814]], "positions_angstrom": {"O1": [2.91, 5.74, 5.23], "O2": [9.47, 3.87, 9.41], "O3": [9.46, 6.57, 5.04], "O4": [4.05, 11.35, 11.11], "O5": [1.87, 8.79, 4.01], "O6": [4.8, 4.68, 3.79], "O7": [8.58, 9.22, 6.25], "O8": [9.9, 10.97, 2.96], "O9": [0.18, 5.49, 5.6], "O10": [2.19, 9.93, 1.69], "O11": [-0.23, 8.32, 6.18], "O12": [9.39, 3.57, 1.46], "O13": [-0.16, 4.14, 3.32], "O14": [3.24, 1.93, 1.43], "O15": [4.48, 6.99, 6.96], "O16": [4.44, 8.81, 9.88], "O17": [5.48, 8.97, 5.09], "O18": [1.56, 3.87, 1.14], "O19": [4.92, 6.21, 9.63], "O20": [5.24, 0.93, 8.6], "O21": [9.74, 9.31, 0.92], "O22": [8.48, 1.84, 3.33], "O23": [10.16, 2.31, 7.24], "O24": [7.59, 8.34, 3.46], "O25": [4.18, 1.59, 3.75], "O26": [10.09, -0.37, 7.92], "O27": [4.41, 3.44, 9.27], "O28": [1.49, 6.33, 2.96], "O29": [11.2, 1.51, 1.53], "O30": [-0.09, 6.08, 8.19], "O31": [5.13, 4.33, 6.66], "O32": [-0.27, 8.4, 2.58], "O33": [5.94, 2.55, 2.35], "O34": [7.23, 10.84, 2.43], "O35": [6.73, 3.68, 8.77], "O36": [1.76, 13.21, -1.05], "O37": [2.32, 7.27, 9.05], "O38": [6.88, 7.98, 7.79], "O39": [6.9, 8.16, 10.64], "O40": [7.65, 4.67, 3.51], "O41": [7.25, 4.02, 0.59], "O42": [9.58, 0.05, 10.85], "O43": [4.47, 10.83, 3.06], "O44": [11.07, 4.9, 0.4], "O45": [9.02, 6.4, 2.07], "O46": [0.69, 7.58, 11.17], "O47": [9.08, 4.74, 6.98], "O48": [2.39, 8.75, 6.8], "O49": [6.99, 10.84, 4.9], "O50": [8.37, 1.56, 9.04], "O51": [4.29, 4.05, 0.85], "O52": [3.9, 2.04, 6.41], "O53": [9.53, 7.35, 7.84], "O54": [-0.35, 10.74, 5.89], "O55": [5.95, 5.96, 11.87], "O56": [0.88, 0.93, 7.91], "O57": [3.18, -1.08, 8.9], "O58": [7.08, 11.04, 7.51], "O59": [3.07, 7.34, 1.13], "O60": [5.25, 8.53, 2.11], "O61": [0.72, -0.31, 0.19], "O62": [7.61, 5.75, 9.79], "O63": [0.04, 9.92, 8.49], "O64": [0.96, 2.04, 5.49], "O65": [4.92, 9.73, 7.63], "O66": [6.52, 6.42, 5.03], "O67": [2.02, 0.41, 3.39], "O68": [6.92, -0.78, 10.13], "O69": [1.96, 4.55, 9.61], "O70": [7.03, 2.34, 6.74], "O71": [9.84, 0.5, 5.37], "O72": [8.9, 9.35, 9.11], "O73": [9.72, 6.78, 10.38], "O74": [2.49, 3.43, 3.85], "Ta75": [10.29, 7.63, 1.27], "Ta76": [10.3, 11.22, 1.13], "Ta77": [0.98, 6.12, 9.67], "Ta78": [8.75, 0.09, 3.91], "Ta79": [5.81, 4.73, 10.26], "Ta80": [4.82, 5.68, 5.52], "Ta81": [10.14, 9.24, 7.38], "Ta82": [10.43, 6.03, 6.7], "Ta83": [1.26, 9.54, 5.57], "Ta84": [11.37, 3.35, 1.74], "Ta85": [1.44, 5.05, 4.26], "Ta86": [9.15, 4.9, 10.83], "Ta87": [5.32, 2.56, 7.62], "Ta88": [5.12, -0.74, 9.55], "Ta89": [1.64, 8.18, 2.1], "Ta90": [2.95, 3.08, 10.59], "Ta91": [7.98, 7.63, 9.27], "Ta92": [4.91, 7.6, 0.51], "Ta93": [6.03, 9.7, 3.36], "Ta94": [8.53, -0.27, 9.2], "Ta95": [7.65, 3.27, 2.39], "Ta96": [1.54, -0.26, 9.19], "Ta97": [6.67, 9.5, 6.53], "Ta98": [4.18, 3.25, 2.73], "Ta99": [2.67, 1.37, 5.02], "Ta100": [3.47, 0.06, 2.2], "Ta101": [11.16, 0.83, 6.7], "Ta102": [8.04, 6.6, 3.88], "Ta103": [8.47, 3.08, 7.84], "Ta104": [3.69, 8.22, 8.07], "Cl105": [2.23, 11.22, 5.72]}}, "gap_in_hse06_ev": 4.79, "gap_in_r2scan_ev": 3.71, "levels": [{"charges": "+1/0", "above_valence_edge_in_hse06_ev": 4.4, "below_conduction_edge_in_hse06_ev": 0.39, "above_valence_edge_in_r2scan_ev": 3.56, "notes_on_hse06": ["Here the spin changes on the atoms beside the Cl, and hardly on the Cl itself."]}, {"charges": "0/−1", "above_valence_edge_in_hse06_ev": 4.69, "below_conduction_edge_in_hse06_ev": 0.11, "above_valence_edge_in_r2scan_ev": 3.88, "notes_on_hse06": ["Here a carrier lies mainly on the film's atoms beyond the defect's first neighbours at charge −1, in a trap that the film has anyway or that the defect made."]}], "vertical_levels": [{"from_charge": "0", "to_charge": "+1", "above_valence_edge_in_hse06_ev": 3.59, "below_conduction_edge_in_hse06_ev": 1.21}], "states_in_hse06": [{"charge": "+1", "unpaired_electrons": 0, "lowest_of_the_charges_tried_at_fermi_levels": "below 4.40 eV", "formation_energy_in_hse06_ev": -0.94, "formation_energy_in_r2scan_ev": -0.24, "correction_included_in_hse06_ev": 0.14, "bonds_of_the_added_Cl": "Ta at 2.47, Ta at 2.47 Å", "unpaired_electrons_tried_in_either_method": [0], "starts": {"HSE06": 1, "r²SCAN": 6}, "largest_force_ev_per_angstrom": 0.031, "relaxed_positions_of_atoms_that_moved_over_0.15_angstrom": {"O48": [2.36, 8.62, 6.88], "O52": [3.88, 2.24, 6.36], "O54": [-0.21, 10.71, 5.94], "O67": [2.11, 0.44, 3.55], "Ta83": [1.21, 9.35, 5.64], "Ta99": [2.69, 1.71, 4.9], "Cl105": [2.84, 11.17, 5.98]}}, {"charge": "0", "unpaired_electrons": 1, "carriers": "on or beside the defect", "lowest_of_the_charges_tried_at_fermi_levels": "above 4.40 eV and below 4.69 eV", "formation_energy_in_hse06_ev": 3.46, "formation_energy_in_r2scan_ev": 3.31, "bonds_of_the_added_Cl": "Ta at 2.44, Ta at 2.45 Å", "atoms_with_most_spin": [{"atom": "Ta83", "spin": 0.57, "from_the_added_atom_angstrom": 2.5, "bonds": "O at 1.85, O at 1.89, O at 2.00, O at 2.03, Cl at 2.45 Å"}, {"atom": "Ta104", "spin": 0.12, "from_the_added_atom_angstrom": 3.7, "bonds": "O at 1.84, O at 1.85, O at 1.94, O at 2.03, O at 2.08, O at 2.58, O at 2.81 Å"}], "other_minima": [{"uncorrected_energy_over_this_in_hse06_ev": 0.18, "unpaired_electrons": 1}], "unpaired_electrons_tried_in_either_method": [1], "starts": {"HSE06": 3, "r²SCAN": 8}, "largest_force_ev_per_angstrom": 0.019, "relaxed_positions_of_atoms_that_moved_over_0.15_angstrom": {"O5": [1.96, 8.63, 4.02], "O52": [3.89, 2.23, 6.36], "O67": [2.11, 0.45, 3.53], "Ta83": [1.21, 9.38, 5.54], "Ta99": [2.7, 1.69, 4.9], "Cl105": [2.85, 11.16, 5.93]}}, {"charge": "−1", "unpaired_electrons": 2, "carriers": "some trapped elsewhere in the film", "lowest_of_the_charges_tried_at_fermi_levels": "above 4.69 eV", "formation_energy_in_hse06_ev": 8.14, "formation_energy_in_r2scan_ev": 7.19, "correction_included_in_hse06_ev": -0.03, "bonds_of_the_added_Cl": "Ta at 2.43, Ta at 2.44 Å", "atoms_with_most_spin": [{"atom": "Ta83", "spin": 0.59, "from_the_added_atom_angstrom": 2.4, "bonds": "O at 1.86, O at 1.89, O at 2.00, O at 2.03, Cl at 2.44 Å"}, {"atom": "Ta87", "spin": 0.4, "from_the_added_atom_angstrom": 4.0, "bonds": "O at 1.95, O at 1.97, O at 1.98, O at 2.02, O at 2.09, O at 2.15 Å"}, {"atom": "Ta104", "spin": 0.12, "from_the_added_atom_angstrom": 3.7, "bonds": "O at 1.84, O at 1.85, O at 1.95, O at 2.03, O at 2.06, O at 2.53 Å"}], "other_minima": [{"uncorrected_energy_over_this_in_hse06_ev": 0.25, "unpaired_electrons": 0}], "unpaired_electrons_tried_in_either_method": [0, 2], "starts": {"HSE06": 2, "r²SCAN": 13}, "largest_force_ev_per_angstrom": 0.049, "relaxed_positions_of_atoms_that_moved_over_0.15_angstrom": {"O5": [1.96, 8.59, 4.02], "O52": [3.83, 2.22, 6.36], "Ta83": [1.19, 9.37, 5.52], "Ta99": [2.69, 1.68, 4.9], "Cl105": [2.85, 11.14, 5.88]}}]}